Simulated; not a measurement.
{"formula": "Ba6In2O", "space_group": "Fm-3m", "property": "surface energy and work function", "of": {"face": "(1 1 1)", "termination": "Ba3In, with O at 1.57 Å beneath it as cut"}, "method": {"name": "r²SCAN on a slab", "program": "dft", "known_error": "In our r²SCAN tests on four faces of Fe and Ni, work functions were 0.25 to 1.0 eV too low, and Fe's mean surface energy matched measurement; other magnets' are untested."}, "notes": ["The slab was started in the crystal's magnetic order, and no other was tried at the face.", "The surface stress is rough: in our test on one face of a metal, it went from 0.8 to 1.9 N/m with the mesh and the thickness.", "The cut breaks 11.0 Ba–In (3.97 Å) bonds per nm², for the two new faces together.", "The slab is bare and stoichiometric. A learned potential (PET-OMat) chose its cut and starting positions, from which r²SCAN relaxed it, with its middle held. A reconstruction may have been missed, and no other thickness was tried.", "The remaining notes are on the crystal's structure and ground state.", "r²SCAN can give a metal moments that are too large, or that the real one lacks, and can choose the wrong order."], "caution": "Some of these results are doubtful; see the notes after them.", "values": {"surface_energy_J_per_m2": 0.46, "work_function_eV": 2.78, "tensile_surface_stress_averaged_over_directions_N_per_m": 0.3, "outer_atoms_move_out_from_slab_middle_A": {"Ba": 0.03, "In": -0.4}}, "structure": {"cell": {"a": 11.235}, "sites": [["Ba", "24e", 0.24, 0, 0], ["In", "8c", 0.25, 0.25, 0.25], ["O", "4a", 0, 0, 0]], "relaxed_in": "r²SCAN", "starting_structure": "a calculated one from the Alexandria database", "slab": {"atoms": 18, "thickness_A": 13.0, "surface_cell": {"a": 7.94, "b": 7.94, "gamma": 120.0}}}, "ground_state": {"method": "r²SCAN", "program": "dft", "energy_above_hull_meV_per_atom": 57, "magnetic_order": "ferromagnetic", "kind_of_order_is_decided_in_this_method": false}, "notes_on_the_results": {"notes": ["Relaxed in a learned potential, the crystal itself gains a little by distorting, which may have lowered this surface energy by up to 0.04 J/m².", "The remaining notes are on the crystal's structure and ground state.", "Another structure of this formula, one from Alexandria in space group P2_1/c, lies 32 meV per atom below the crystal.", "The magnetic order is undecided, since no order with opposed spins was tried."]}, "run_times": {"this_property": ["The learned potential PET-OMat, first guess at the structure, which DFT may not use (9 atoms): 8 s on 4 vCPUs (AMD EPYC).", "The learned potential PET-OMat, screening and relaxations of candidate slabs, 3 runs (at most 96 atoms): from 34 s (1 face) to 5.0 min (7 faces) on 16 vCPUs (AMD EPYC), summing to 6.5 min.", "r²SCAN relaxation in a fixed cell, 4 runs (spin-polarised, cell with vacuum): from 97 s (18 atoms, 25 k-points, 5 steps) to 62 min (45 atoms, 12 k-points, 17 steps) on 16 vCPUs (Intel Xeon), summing to 89 min.", "r²SCAN single point, 10 runs (spin-polarised): from 43 s (9 atoms, 490 k-points) to 18 min (45 atoms, 20 k-points, cell with vacuum) on 16 vCPUs, summing to 53 min.", "Together these used 40 vCPU-hours.", "These runs were for 4 cuts of its faces together."]}}